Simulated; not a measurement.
{"formula": "Rb2Na(CO3)2", "space_group": "R-3m", "property": "electric field gradients and quadrupole couplings", "method": {"name": "r²SCAN", "program": "dft", "known_error": "In our tests on 74 crystals, none a known magnet or with a U, 83 quadrupole couplings lay typically 10% from the measured ones, but small ones can be far off, and in four salts with nearly degenerate d orbitals Fe's Mössbauer splittings were mostly 1.6 to 3 times too large."}, "notes": ["The gradients are for atoms at rest. Vzz is the tensor's principal value of largest size. A coupling is the size of eQVzz/h, for the isotope's tabulated quadrupole moment Q (Stone, IAEA, INDC(NDS)-0833, 2021).", "The gradients are those of the magnetic state, whose order, uneven filling of the orbitals or slight distortion can give a site a gradient or an asymmetry that the structure's symmetry forbids. Where it makes a site's atoms differ, the largest is given. An NQR line leaves out the hyperfine field of that order, which would split it.", "The remaining notes are on the crystal's structure and ground state.", "r²SCAN can give a metal moments that are too large, or that the real one lacks, and can choose the wrong order."], "caution": "Some of these results are doubtful; see the notes after them.", "structure": {"cell": {"a": 5.631, "c": 17.622}, "sites": [["Rb", "6c", 0, 0, 0.2155], ["Na", "3a", 0, 0, 0], ["C", "6c", 0, 0, 0.4104], ["O", "18h", 0.1313, 0.8687, 0.5896]], "relaxed_in": "r²SCAN", "starting_structure": "a calculated one from the Alexandria database"}, "values": {"sites": {"Rb": {"Vzz_1e21_V_per_m2": 5.37, "asymmetry": 0.0, "isotope": "87Rb", "quadrupole_coupling_size_MHz": 17.3, "highest_NQR_line_MHz": 8.66}, "Na": {"Vzz_1e21_V_per_m2": 0.6, "asymmetry": 0.0, "Vzz_axis": "along c", "isotope": "23Na", "quadrupole_coupling_size_MHz": 1.52, "highest_NQR_line_MHz": 0.758}, "C": {"Vzz_1e21_V_per_m2": 2.98, "asymmetry": 0.0}, "O": {"Vzz_1e21_V_per_m2": 9.72, "asymmetry": 0.32, "isotope": "17O", "quadrupole_coupling_size_MHz": 6.02, "highest_NQR_line_MHz": 1.77}}}, "ground_state": {"method": "r²SCAN", "program": "dft", "energy_above_hull_meV_per_atom": 15, "magnetic_order": "ferromagnetic", "kind_of_order_is_decided_in_this_method": false}, "notes_on_the_results": {"notes": ["At Rb, C and O, a coarser mesh of k-points may change the gradient by up to a quarter, or by 0.04 × 10²¹ V/m² where it is small.", "The remaining notes are on the crystal's structure and ground state.", "The magnetic order is undecided, since a rougher run with opposed spins, which are slight within the atomic spheres, ended near or below parallel spins and wasn't followed up.", "The ground state's Fermi level lies about 0.1 eV above a gap of about 0.4 eV, with 1 electron between them for every 11 atoms, and about 0.3 eV below a gap of about 5.2 eV, with 1 hole between them for every 11 atoms. The crystal's carriers and moments are those of holes in its anions' p bands. A functional without exact exchange spreads such holes too far, and so can a hybrid on the same symmetric structure. A real crystal would probably trap them, on single anions or in bonds between two, and not be a magnetic metal."]}, "run_times": {"this_property": ["r²SCAN single point with electric field gradients, 2 runs (11 atoms, spin-polarised): 21 s (675 k-points) and 33 s (1,600 k-points) on 16 vCPUs (Intel Xeon)."]}}